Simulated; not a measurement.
{"formula": "LuNbO4", "space_group": "I4_1/a", "property": "point defect", "of": {"defect": "F on O's site"}, "method": {"name": "r²SCAN supercell at one k-point, searched from several starting structures in PBEsol, relaxed in VASP, given its energies by single points in our DFT code, corrected for its size, and set against HSE06's band edges", "program": "VASP 6.6.1 for the supercells' structures, with our DFT code for their energies, our DFT code for the band edges and the permittivity, our DFT code for the search for higher spins, and pydefect 0.10.1 for the correction", "known_error": "Twenty donors' levels were 0.15 eV from measured ones on average, but the seven deeper than 0.1 eV were 0.4 off and the worst 1.4; formation energies were 0.5 eV off for Schottky and Frenkel pairs, nearly all in halides, and a like calculation of neutral oxygen vacancies was 0.8 eV off. All those tests but the oxygen vacancies' had VASP's energies for the supercells, and not our DFT code's. For those energies the cells weren't relaxed again in our DFT code, which would usually change the energies only slightly. A capture's relaxation and emission peak are more sensitive to that."}, "notes": ["Charges from +1 to −1 were calculated, in a supercell of 60 atoms whose images lie 9.8 Å apart. There, at one mean-value k-point, away from Γ, VASP relaxed eleven defect structures with PBEsol, and then, with r²SCAN, the best at each charge that the defect held. A relaxation stops, often at its first step in the second functional, once it is predicted to gain under 4 meV more in the first or 8 meV in the second, and that gain is counted. One that runs out of steps may have up to 50 meV left. The size correction (after Kumagai and Oba) uses a static permittivity of 15 to 23 by axis.", "The remaining notes are on the crystal's structure and ground state.", "In a wide-gap oxide of Ti, V, Nb, Ta, Mo or W, the gap in r²SCAN is typically 0 to 15% below the measured edge of absorption, by our tests."], "caution": "Some of these results are doubtful; see the notes after them.", "values": {"host_band_gap_eV": 5.35, "stable_charges": [1, 0], "further_charges_may_be_stable": true, "transition_levels": [{"charges": "+1/0", "above_valence_band_eV": 4.26, "below_conduction_band_eV": 1.09}], "formation_energy_with_fermi_level_at_valence_band_top_eV": {"+1": -3.19, "0": 1.07}, "formation_energy_with_fermi_level_in_mid_gap_eV": -0.51, "growth_for_these_energies": {"favours_the_defect": "most", "chemical_potentials_from_elements_at_0_K_eV": {"F": -4.55, "O": -4.06}, "in_equilibrium_with": ["solid LuF₃ (structure by analogy)", "solid NbO from the Materials Project"]}, "unpaired_electrons": {"+1": 0, "0": 1}, "capture_of_a_carrier": {"charge_before": 0, "captures": "hole", "zero_phonon_line_eV": 4.26, "relaxation_energy_eV": 0.96, "mean_phonon_energy_meV": 73, "huang_rhys_factor": 13.2, "classical_barrier_to_nonradiative_capture_eV": 2.82, "emission_peak_if_radiative_eV": 3.3, "emission_width_at_300_K_eV": 0.66}}, "structure": {"origin_choice": 2, "cell": {"a": 5.134, "c": 10.816}, "sites": [["Lu", "4a", 0, 0.25, 0.125], ["Nb", "4b", 0, 0.25, 0.625], ["O", "16f", 0.1828, 0.0024, 0.2845]], "relaxed_in": "r²SCAN", "starting_structure": "a guess, made by putting other elements into another crystal's structure, and relaxing or resizing it with learned potentials"}, "ground_state": {"method": "r²SCAN", "program": "our DFT code", "energy_above_hull_meV_per_atom": 0, "magnetic_order": "none"}, "notes_on_the_results": {"notes": ["Aligned by the mean electrostatic potential, HSE06's valence-band top lies 0.72 eV below r²SCAN's, and its conduction-band bottom 0.46 eV above r²SCAN's, whose gap is 4.16 eV with the supercell's settings. Unless it is said below, a deep level stays put while those edges move, so its depth changes by that edge's shift.", "The formation energies and levels are from single points in our DFT code with r²SCAN, at the same k-point, on the structures that VASP relaxed: the perfect cell's and the defect's at charges of +1, 0 and −1. The elements' energies are our DFT code's too, as the chemical potentials are. The structures, the spins, the orbitals that decide which states count and the relaxation that follows a capture are VASP's. So are r²SCAN's own gap and band edges above, and the energy by which the perfect crystal traps a carrier, which therefore compares only roughly with the energies here.", "At a charge of +1, it has 1 Nb at 2.07 Å and 2 Lu at 2.31 to 2.45 Å, where O had 1 Nb at 1.88 Å and 2 Lu at 2.29 to 2.34 Å. At a charge of 0, with one unpaired electron and 88% of the atoms' spin on one Nb, it has 1 Nb at 2.13 Å and 2 Lu at 2.30 to 2.36 Å, where O had 1 Nb at 1.88 Å and 2 Lu at 2.29 to 2.34 Å. At a charge of −1, with two unpaired electrons and 86% of the atoms' spin on two Nb, it has 1 Nb at 2.13 Å, 2 Lu at 2.28 to 2.37 Å and 1 O at 2.58 Å, where O had 1 Nb at 1.88 Å, 2 Lu at 2.29 to 2.34 Å and 1 O at 2.74 Å.", "Where a closed shell's last filled and first empty orbitals lay close in energy and were at least partly localised, our DFT code relaxed it in r²SCAN both without spin and as a triplet. For the charge of −1, where they lay 0.80 eV apart, the triplet was then relaxed in VASP too, and there it lies 0.52 eV lower than the closed shell, and so takes its place. No state with opposed spins and no net moment was sought.", "At a charge of 0 the defect can capture a hole from the valence-band top, which frees 4.26 eV. The atoms then move, by 3.3 amu^½ Å in mass-weighted distance, and give 0.96 eV to phonons, so the emission peaks at 3.30 eV. Of that relaxation, 0.31 eV is the correction for the cell's size, mostly for the ions' polarisation beyond it. The motion and its forces are only those within the cell. By the forces that set off that motion, the phonons' mean energy is 73 meV, and so the Huang–Rhys factor is 13. That makes the band 0.62 eV wide at half its height in the cold, and 0.66 eV at 300 K. The two states' parabolas cross 2.8 eV up, which is the classical barrier to capture without light. Any error in HSE06's gap passes into these energies. Stiff modes rule the phonons' mean energy, so the Huang–Rhys factor is a lower bound. The hole is taken from its band's edge, though by this method it first traps itself in this crystal, by 0.35 eV, which would lower the zero-phonon line by as much. In our tests in GaN, this method's emission peaks were 0.15 to 0.9 eV too low.", "At a charge of −1 the extra electrons spread widely from each of the search's usual starting structures that settled in PBEsol, whose conduction band lies too low. So four distorted starting structures were relaxed again at a k-point where that band lies 0.16 eV higher. The lowest structure that kept those electrons localised was relaxed in r²SCAN at the usual k-point, and kept them there too.", "At a charge of −1, but for the move of the conduction-band bottom to HSE06's, electrons are bound hardly more deeply than in the perfect crystal, if at all, and may lie on the host. So that charge isn't counted. Whether a charge more negative than 0 is stable isn't known, since that turns on an energy that this method can't give.", "These numbers aren't settled, and are only for information. With the Fermi level at the valence-band top, the formation energy came out at 6.14 eV at a charge of −1. Counted from the valence-band top, the runs put the level (0/−1) at 5.07 eV.", "F₂ and O₂ are taken as no richer than at 1000 K and 1 bar, and all else is at 0 K. With the Fermi level less than 3.19 eV above the valence-band top its energy is below zero, so it would form until it had pushed the Fermi level back.", "Each charge's spin was chosen at a k-point that splits degenerate levels, and in PBEsol unless another came close there or a triplet was run as above, so a higher one may be the true one. Only the nearest neighbours are listed, so longer bonds may be left out. In such a compound of Nb, HSE06's gap may be too wide as well as too narrow, and the levels' depths err with it. The edges' error also passes into the formation energies of charged states, and of those with a shallow or localised carrier.", "Another form of this crystal is 2 meV per atom lower, so this one may be unstable to a distortion that this supercell can't hold."]}, "run_times": {"this_property": ["Our DFT code, r²SCAN single point (12 atoms, 75 k-points): 7 s on 4 vCPUs (AMD EPYC).", "Our DFT code, HSE06 single point with band energies (12 atoms, 32 k-points, bands at 2 k-points): 26 s on 16 vCPUs (AMD EPYC).", "Our DFT code, r²SCAN single point with band energies (12 atoms, 128 k-points, bands at 4 k-points): 8 s on 4 vCPUs (AMD EPYC).", "Our DFT code, r²SCAN DFPT Γ-point phonons, permittivity and Born charges with their ground state (12 atoms, 75 k-points, further k-points of its own for the field's response): 24 s on 16 vCPUs (AMD EPYC).", "pydefect, finite-size charge corrections, 15 runs: 2 to 3 s each on 4 vCPUs, summing to 38 s.", "Our DFT code, r²SCAN relaxation of a supercell's atoms, to compare its spins, 2 runs (60 atoms, 1 k-point): 4.3 min (4 steps) and 11 min (spin-polarised, 17 steps) on 4 vCPUs (Intel Xeon).", "Our DFT code, r²SCAN single point, 4 runs (60 atoms, 1 k-point): from 20 s (charged cell) to 42 s (spin-polarised) on 4 vCPUs (Intel Xeon), summing to 2.3 min.", "Its runs, timed or not, include those on the perfect crystal, and any on an element, but not those behind its hull of competing phases."]}}